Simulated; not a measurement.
{"formula": "Co2Pd6Cu", "space_group": "P-6m2", "property": "Bader charges", "method": {"name": "r²SCAN, with Bader's analysis of the density", "program": "our DFT code", "known_error": "In our tests on over 100 crystals, our DFT code's and VASP's mean charges of an element differed by 0.01 e in the median, and by about 0.3 e at most, in perchlorates, where our DFT code's match a calculation with all the electrons."}, "notes": ["Sites are numbered by element in the order of the structure's list, and are given only where an element's atoms differ by 0.05 e or more.", "A Bader charge is not an oxidation state: in a salt it's usually smaller, and in an alloy it also counts how the atoms share the space.", "Our own script averages the atoms' charges, and gives any maximum of the density on a bond between two like atoms of a non-metal or metalloid to those atoms.", "Electrons between the atoms, as in an electride, count as an atom's unless the density has a maximum there.", "The remaining notes are on the crystal's structure and ground state.", "r²SCAN puts the magnetic metals Cr, Fe and Co too low in energy beside many of their compounds, so one that has been made can seem unstable, most of all where that element is among its competing phases.", "r²SCAN can give a metal moments that are too large, or that the real one lacks, and can choose the wrong order."], "structure": {"cell": {"a": 2.703, "c": 19.969}, "sites": [["Co", "2g", 0, 0, 0.3284], ["Pd", "2g", 0, 0, 0.1058], ["Pd", "2h", "1/3", "2/3", 0.2245], ["Pd", "2h", "1/3", "2/3", 0.4323], ["Cu", "1c", "1/3", "2/3", 0]], "relaxed_in": "r²SCAN", "starting_structure": "a calculated one from the Alexandria database"}, "values": {"mean_charges_e": {"Co": 0.42, "Pd": -0.18, "Cu": 0.23}, "charges_of_unlike_sites_e": {"Pd1": -0.14, "Pd2": -0.18, "Pd3": -0.21}, "mean_basin_volumes_Å3": {"Co": 11.2, "Pd": 15.4, "Cu": 11.6}}, "ground_state": {"method": "r²SCAN", "program": "our DFT code", "energy_above_hull_meV_per_atom": 74, "magnetic_order": "antiferromagnetic"}, "run_times": {"this_property": ["Our DFT code, r²SCAN single point with Bader charges (9 atoms, 1,296 k-points, spin-polarised): 2.3 min on 16 vCPUs (Intel Xeon)."]}}